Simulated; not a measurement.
{"formula": "Mg2ZnSb2", "space_group": "P3m1", "property": "spin–orbit splittings at the band edges", "method": {"name": "r²SCAN with spin–orbit coupling", "program": "dft", "known_error": "In our tests on 11 semiconductors with no atom heavier than tellurium, r²SCAN's split-off energies were typically 5% under the measured ones (in Carrier and Wei, arXiv:cond-mat/0403409), while its gaps are usually too narrow, and its spin splittings have had only one test against measurement (Sakano et al., arXiv:1205.3005)."}, "notes": ["The bands, and so the gap, were made self-consistent with spin–orbit coupling, with no atom moved.", "The remaining notes are on the crystal's structure and ground state.", "With spin–orbit coupling a gap in r²SCAN is usually too narrow, so it needn't be nearer the real one than the gap without."], "caution": "The crystal's structure or ground state is in some doubt; see the notes after the results.", "structure": {"cell": {"a": 4.437, "c": 7.246}, "sites": [["Mg", "1a", 0, 0, 0], ["Mg", "1b", "1/3", "2/3", 0.3668], ["Zn", "1c", "2/3", "1/3", 0.7526], ["Sb", "1a", 0, 0, 0.6124], ["Sb", "1c", "2/3", "1/3", 0.1493]], "relaxed_in": "r²SCAN", "starting_structure": "a calculated one from the Materials Project"}, "values": {"r²SCAN_gap_without_the_coupling_eV": 0.17, "r²SCAN_gap_with_the_coupling_eV": 0.0}, "ground_state": {"method": "r²SCAN", "program": "dft", "energy_above_hull_meV_per_atom": 19, "magnetic_order": "none"}, "notes_on_the_results": {"notes": ["With the coupling any gap is under 0.05 eV in this functional, so there are no band edges to tell of.", "The remaining notes are on the crystal's structure and ground state.", "Learned potentials relaxed some other structures of this formula and put them higher, and DFT didn't calculate them, so one may still be lower.", "In r²SCAN, a gap as narrow as this crystal's is often half the real one, or less."]}, "run_times": {"this_property": ["r²SCAN+SOC single point with band energies (5 atoms, 144 k-points, with a search for the band edges over many further k-points): 10 s on 16 vCPUs (AMD EPYC)."]}}